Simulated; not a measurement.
{"material": "amorphous Lu₀.₈Si₀.₂O₀.₉₇N₀.₄₂ on GaN", "family": "amorphous insulators on GaN and silicon carbide", "design": {"channel": "GaN", "host": "Lu", "guest": "Si", "share": 0.2, "nitrogen": 0.3}, "what": "one periodic stack of amorphous Lu₀.₈Si₀.₂O₀.₉₇N₀.₄₂ and GaN(0001), with two interfaces", "formula": "Ga120Lu38H18N142O51Si9", "method": "Quenched from the melt with the learned potential PET-MAD, and partly relaxed in r²SCAN with the channel's inner planes held. The barriers use this stack's line-up, HSE06 edges for the channel, and dielectric-dependent PBE0 edges for the vibrating glass. The channel is two mirrored halves, whose backs are capped with hydrogen and face each other across a gap.", "check_against_measurements": {"summary": "Barriers for holes were compared with 18 photoemission values from three groups, mostly of simple oxides on GaN. A change of insulator within one group's values was 0.63 eV off, against 1.03 eV for predicting no change, but among the metal oxides alone it was hardly better than predicting no change. Barriers for electrons failed the same check (1.6 eV off, no better than no change), and oxynitrides, the interface's own dipole and the other properties are unchecked.", "properties": {"barrier for holes": {"bar": "missed, with an error in a change of 0.63 eV, where 0.5 was allowed and predicting no change gives 1.03", "least_change_taken_as_resolved": "0.65 eV"}}, "failed": {"barrier for electrons": "an error in a change of 1.63 eV, against a bar of 0.50 and 1.60 for predicting no change"}}, "known_limit": "Against 12 measured cases on GaN and SiC, ten of this method's conduction edges were within about 0.8 eV, as often high as low. MgO's was about 3 eV too low, and that of an oxide of Al and Ti 1.5 eV too high. So a change in the barrier for electrons between insulators was no better than predicting none.", "caveats": ["By our own rule, a cell is partly crystallised if its cations' strongest Bragg peak is over half a perfect crystal's. Glassy ones have 0.15 to 0.4 of it, and some lie between.", "The hybrid's gaps of these glasses can miss those of real films by about 2 eV either way. Silica's is 9.9 eV against a measured 8.9 (Afanas'ev and Stesmans, 2000), and MgO's barriers on GaN are 2.3 eV for holes and 0.1 for electrons, against a measured 1.2 and 2.8 (Supardan and colleagues, 2019)."], "quench_ps": 14.1, "partly_crystallised": false, "strongest_bragg_peak_of_the_cations": 0.211, "barriers_ev": {"electrons": 0.93, "holes": 0.11}, "r2scan_gap_at_one_k_point_ev": 1.813, "largest_force_left_ev_angstrom": 0.233, "structure_from_learned_potential": {"lattice_angstrom": [[9.567, 5.524, 0.0], [-9.567, 5.524, 0.0], [0.0, 0.0, 46.301]], "sites_fractional": [["Ga", 0.9962, 0.5014, 0.6067], ["Ga", 0.1595, 0.8474, 0.6103], ["Ga", 0.9993, 0.0119, 0.6079], ["Ga", 0.1698, 0.3425, 0.6091], ["Ga", 0.3325, 0.6687, 0.5983], ["Ga", 0.3332, 0.1729, 0.6033], ["Ga", 0.515, 0.5072, 0.6116], ["Ga", 0.6702, 0.8431, 0.6039], ["Ga", 0.4847, 0.9955, 0.6038], ["Ga", 0.6539, 0.3468, 0.605], ["Ga", 0.8358, 0.6739, 0.6036], ["Ga", 0.8289, 0.1732, 0.6051], ["N", 0.1645, 0.675, 0.5946], ["N", 0.3248, 0.0014, 0.5913], ["N", 0.1651, 0.1747, 0.5931], ["N", 0.3389, 0.5036, 0.5933], ["N", 0.4996, 0.8373, 0.5907], ["N", 0.4901, 0.338, 0.5888], ["N", 0.6672, 0.6736, 0.5925], ["N", 0.8345, 0.0097, 0.5916], ["N", 0.656, 0.1709, 0.5941], ["N", 0.832, 0.5026, 0.5914], ["N", 0.0002, 0.8454, 0.5921], ["N", 0.0009, 0.3377, 0.5926], ["Ga", 0.164, 0.6681, 0.5501], ["Ga", 0.3312, 0.9999, 0.5495], ["Ga", 0.1659, 0.1676, 0.5505], ["Ga", 0.3347, 0.4971, 0.5504], ["Ga", 0.5016, 0.8348, 0.5483], ["Ga", 0.4988, 0.3341, 0.5485], ["Ga", 0.6653, 0.6657, 0.5502], ["Ga", 0.8349, 0.0015, 0.5497], ["Ga", 0.6654, 0.1679, 0.5504], ["Ga", 0.8331, 0.4998, 0.5496], ["Ga", 0.0009, 0.8358, 0.5502], ["Ga", 0.0011, 0.334, 0.5504], ["N", 0.0, 0.5, 0.5361], ["N", 0.1667, 0.8333, 0.5361], ["N", 0.0, 0.0, 0.5361], ["N", 0.1667, 0.3333, 0.5361], ["N", 0.3333, 0.6667, 0.5361], ["N", 0.3333, 0.1667, 0.5361], ["N", 0.5, 0.5, 0.5361], ["N", 0.6667, 0.8333, 0.5361], ["N", 0.5, 0.0, 0.5361], ["N", 0.6667, 0.3333, 0.5361], ["N", 0.8333, 0.6667, 0.5361], ["N", 0.8333, 0.1667, 0.5361], ["Ga", 0.0, 0.5, 0.4938], ["Ga", 0.1667, 0.8333, 0.4938], ["Ga", 0.0, 0.0, 0.4938], ["Ga", 0.1667, 0.3333, 0.4938], ["Ga", 0.3333, 0.6667, 0.4938], ["Ga", 0.3333, 0.1667, 0.4938], ["Ga", 0.5, 0.5, 0.4938], ["Ga", 0.6667, 0.8333, 0.4938], ["Ga", 0.5, 0.0, 0.4938], ["Ga", 0.6667, 0.3333, 0.4938], ["Ga", 0.8333, 0.6667, 0.4938], ["Ga", 0.8333, 0.1667, 0.4938], ["N", 0.1667, 0.6667, 0.48], ["N", 0.3333, 1.0, 0.48], ["N", 0.1667, 0.1667, 0.48], ["N", 0.3333, 0.5, 0.48], ["N", 0.5, 0.8333, 0.48], ["N", 0.5, 0.3333, 0.48], ["N", 0.6667, 0.6667, 0.48], ["N", 0.8333, 1.0, 0.48], ["N", 0.6667, 0.1667, 0.48], ["N", 0.8333, 0.5, 0.48], ["N", 0.0, 0.8333, 0.48], ["N", 1.0, 0.3333, 0.48], ["Ga", 0.1667, 0.6667, 0.4377], ["Ga", 0.3333, 1.0, 0.4377], ["Ga", 0.1667, 0.1667, 0.4377], ["Ga", 0.3333, 0.5, 0.4377], ["Ga", 0.5, 0.8333, 0.4377], ["Ga", 0.5, 0.3333, 0.4377], ["Ga", 0.6667, 0.6667, 0.4377], ["Ga", 0.8333, 1.0, 0.4377], ["Ga", 0.6667, 0.1667, 0.4377], ["Ga", 0.8333, 0.5, 0.4377], ["Ga", 0.0, 0.8333, 0.4377], ["Ga", 1.0, 0.3333, 0.4377], ["N", 0.0, 0.5, 0.4239], ["N", 0.1667, 0.8333, 0.4239], ["N", 0.0, 0.0, 0.4239], ["N", 0.1667, 0.3333, 0.4239], ["N", 0.3333, 0.6667, 0.4239], ["N", 0.3333, 0.1667, 0.4239], ["N", 0.5, 0.5, 0.4239], ["N", 0.6667, 0.8333, 0.4239], ["N", 0.5, 0.0, 0.4239], ["N", 0.6667, 0.3333, 0.4239], ["N", 0.8333, 0.6667, 0.4239], ["N", 0.8333, 0.1667, 0.4239], ["Ga", 0.0, 0.5, 0.3816], ["Ga", 0.1667, 0.8333, 0.3816], ["Ga", 0.0, 0.0, 0.3816], ["Ga", 0.1667, 0.3333, 0.3816], ["Ga", 0.3333, 0.6667, 0.3816], ["Ga", 0.3333, 0.1667, 0.3816], ["Ga", 0.5, 0.5, 0.3816], ["Ga", 0.6667, 0.8333, 0.3816], ["Ga", 0.5, 0.0, 0.3816], ["Ga", 0.6667, 0.3333, 0.3816], ["Ga", 0.8333, 0.6667, 0.3816], ["Ga", 0.8333, 0.1667, 0.3816], ["N", 0.1667, 0.6667, 0.3678], ["N", 0.3333, 1.0, 0.3678], ["N", 0.1667, 0.1667, 0.3678], ["N", 0.3333, 0.5, 0.3678], ["N", 0.5, 0.8333, 0.3678], ["N", 0.5, 0.3333, 0.3678], ["N", 0.6667, 0.6667, 0.3678], ["N", 0.8333, 1.0, 0.3678], ["N", 0.6667, 0.1667, 0.3678], ["N", 0.8333, 0.5, 0.3678], ["N", 0.0, 0.8333, 0.3678], ["N", 1.0, 0.3333, 0.3678], ["H", 0.3333, 1.0, 0.3458], ["H", 0.1667, 0.1667, 0.3458], ["H", 0.3333, 0.5, 0.3458], ["H", 0.5, 0.8333, 0.3458], ["H", 0.6667, 0.6667, 0.3458], ["H", 0.6667, 0.1667, 0.3458], ["H", 0.8333, 0.5, 0.3458], ["H", 0.0, 0.8333, 0.3458], ["H", 1.0, 0.3333, 0.3458], ["Ga", 0.998, 0.493, 0.0014], ["Ga", 0.1605, 0.8281, 0.0003], ["Ga", 0.9939, 0.9939, 0.999], ["Ga", 0.1689, 0.3241, 0.9987], ["Ga", 0.3241, 0.6607, 0.9988], ["Ga", 0.3317, 0.1605, 0.0009], ["Ga", 0.5026, 0.4984, 0.9956], ["Ga", 0.665, 0.8364, 0.9999], ["Ga", 0.5071, 0.0022, 0.0133], ["Ga", 0.6618, 0.3274, 0.0008], ["Ga", 0.8376, 0.6625, 0.999], ["Ga", 0.8366, 0.1647, 0.9993], ["N", 0.1616, 0.6624, 0.0147], ["N", 0.334, 0.9952, 0.0154], ["N", 0.1634, 0.1569, 0.0137], ["N", 0.3355, 0.4984, 0.0122], ["N", 0.4946, 0.8266, 0.015], ["N", 0.4965, 0.3319, 0.0135], ["N", 0.669, 0.6675, 0.0115], ["N", 0.8316, 0.9982, 0.014], ["N", 0.6747, 0.1686, 0.016], ["N", 0.8303, 0.4941, 0.014], ["N", 0.9971, 0.8308, 0.0141], ["N", 0.0029, 0.328, 0.0138], ["Ga", 0.1664, 0.6661, 0.0563], ["Ga", 0.3299, 0.9994, 0.0579], ["Ga", 0.1655, 0.1656, 0.0558], ["Ga", 0.334, 0.4992, 0.0548], ["Ga", 0.4991, 0.8283, 0.0577], ["Ga", 0.4994, 0.3342, 0.0557], ["Ga", 0.6669, 0.6658, 0.0548], ["Ga", 0.8336, 0.0, 0.056], ["Ga", 0.6719, 0.1711, 0.0582], ["Ga", 0.8336, 0.5002, 0.0561], ["Ga", 0.999, 0.8331, 0.056], ["Ga", 0.0012, 0.3328, 0.0558], ["N", 0.0, 0.5, 0.0699], ["N", 0.1667, 0.8333, 0.0699], ["N", 0.0, 0.0, 0.0699], ["N", 0.1667, 0.3333, 0.0699], ["N", 0.3333, 0.6667, 0.0699], ["N", 0.3333, 0.1667, 0.0699], ["N", 0.5, 0.5, 0.0699], ["N", 0.6667, 0.8333, 0.0699], ["N", 0.5, 0.0, 0.0699], ["N", 0.6667, 0.3333, 0.0699], ["N", 0.8333, 0.6667, 0.0699], ["N", 0.8333, 0.1667, 0.0699], ["Ga", 0.0, 0.5, 0.1122], ["Ga", 0.1667, 0.8333, 0.1122], ["Ga", 0.0, 0.0, 0.1122], ["Ga", 0.1667, 0.3333, 0.1122], ["Ga", 0.3333, 0.6667, 0.1122], ["Ga", 0.3333, 0.1667, 0.1122], ["Ga", 0.5, 0.5, 0.1122], ["Ga", 0.6667, 0.8333, 0.1122], ["Ga", 0.5, 0.0, 0.1122], ["Ga", 0.6667, 0.3333, 0.1122], ["Ga", 0.8333, 0.6667, 0.1122], ["Ga", 0.8333, 0.1667, 0.1122], ["N", 0.1667, 0.6667, 0.126], ["N", 0.3333, 1.0, 0.126], ["N", 0.1667, 0.1667, 0.126], ["N", 0.3333, 0.5, 0.126], ["N", 0.5, 0.8333, 0.126], ["N", 0.5, 0.3333, 0.126], ["N", 0.6667, 0.6667, 0.126], ["N", 0.8333, 1.0, 0.126], ["N", 0.6667, 0.1667, 0.126], ["N", 0.8333, 0.5, 0.126], ["N", 0.0, 0.8333, 0.126], ["N", 1.0, 0.3333, 0.126], ["Ga", 0.1667, 0.6667, 0.1683], ["Ga", 0.3333, 1.0, 0.1683], ["Ga", 0.1667, 0.1667, 0.1683], ["Ga", 0.3333, 0.5, 0.1683], ["Ga", 0.5, 0.8333, 0.1683], ["Ga", 0.5, 0.3333, 0.1683], ["Ga", 0.6667, 0.6667, 0.1683], ["Ga", 0.8333, 1.0, 0.1683], ["Ga", 0.6667, 0.1667, 0.1683], ["Ga", 0.8333, 0.5, 0.1683], ["Ga", 0.0, 0.8333, 0.1683], ["Ga", 1.0, 0.3333, 0.1683], ["N", 0.0, 0.5, 0.1821], ["N", 0.1667, 0.8333, 0.1821], ["N", 0.0, 0.0, 0.1821], ["N", 0.1667, 0.3333, 0.1821], ["N", 0.3333, 0.6667, 0.1821], ["N", 0.3333, 0.1667, 0.1821], ["N", 0.5, 0.5, 0.1821], ["N", 0.6667, 0.8333, 0.1821], ["N", 0.5, 0.0, 0.1821], ["N", 0.6667, 0.3333, 0.1821], ["N", 0.8333, 0.6667, 0.1821], ["N", 0.8333, 0.1667, 0.1821], ["Ga", 0.0, 0.5, 0.2244], ["Ga", 0.1667, 0.8333, 0.2244], ["Ga", 0.0, 0.0, 0.2244], ["Ga", 0.1667, 0.3333, 0.2244], ["Ga", 0.3333, 0.6667, 0.2244], ["Ga", 0.3333, 0.1667, 0.2244], ["Ga", 0.5, 0.5, 0.2244], ["Ga", 0.6667, 0.8333, 0.2244], ["Ga", 0.5, 0.0, 0.2244], ["Ga", 0.6667, 0.3333, 0.2244], ["Ga", 0.8333, 0.6667, 0.2244], ["Ga", 0.8333, 0.1667, 0.2244], ["N", 0.1667, 0.6667, 0.2382], ["N", 0.3333, 1.0, 0.2382], ["N", 0.1667, 0.1667, 0.2382], ["N", 0.3333, 0.5, 0.2382], ["N", 0.5, 0.8333, 0.2382], ["N", 0.5, 0.3333, 0.2382], ["N", 0.6667, 0.6667, 0.2382], ["N", 0.8333, 1.0, 0.2382], ["N", 0.6667, 0.1667, 0.2382], ["N", 0.8333, 0.5, 0.2382], ["N", 0.0, 0.8333, 0.2382], ["N", 1.0, 0.3333, 0.2382], ["H", 0.3333, 1.0, 0.2602], ["H", 0.1667, 0.1667, 0.2602], ["H", 0.3333, 0.5, 0.2602], ["H", 0.5, 0.8333, 0.2602], ["H", 0.6667, 0.6667, 0.2602], ["H", 0.6667, 0.1667, 0.2602], ["H", 0.8333, 0.5, 0.2602], ["H", 0.0, 0.8333, 0.2602], ["H", 1.0, 0.3333, 0.2602], ["N", 0.9515, 0.9119, 0.7217], ["Lu", 0.3062, 0.5744, 0.6716], ["N", 0.05, 0.5228, 0.8307], ["O", 0.8771, 0.6508, 0.9595], ["O", 0.0732, 0.2306, 0.7051], ["O", 0.8981, 0.3957, 0.7008], ["O", 0.5495, 0.5279, 0.8108], ["O", 0.6808, 0.8831, 0.6436], ["N", 0.2468, 0.0385, 0.7362], ["O", 0.3592, 0.1874, 0.6439], ["O", 0.8104, 0.1857, 0.7662], ["N", 0.2443, 0.5019, 0.7808], ["O", 0.45, 0.0769, 0.8519], ["Lu", 0.1423, 0.0041, 0.9346], ["Si", 0.1468, 0.7007, 0.8306], ["Lu", 0.1774, 0.4701, 0.9385], ["O", 0.2971, 0.1518, 0.9014], ["O", 0.3879, 0.9764, 0.6936], ["Lu", 0.3736, 0.7406, 0.7773], ["O", 0.8103, 0.1703, 0.645], ["N", 0.5294, 0.5079, 0.954], ["Lu", 0.0534, 0.6724, 0.9343], ["O", 0.0456, 0.7711, 0.8335], ["O", 0.6432, 0.2895, 0.9625], ["Lu", 0.3259, 0.4431, 0.818], ["Lu", 0.2407, 0.3912, 0.741], ["Lu", 0.9601, 0.842, 0.6712], ["Si", 0.678, 0.4345, 0.8775], ["Si", 0.2941, 0.8765, 0.6655], ["N", 0.7092, 0.3329, 0.855], ["O", 0.7854, 0.6449, 0.7755], ["Lu", 0.2847, 0.9437, 0.8812], ["Lu", 0.2201, 0.1385, 0.7795], ["O", 0.7547, 0.8138, 0.8421], ["Lu", 0.0174, 0.3819, 0.7898], ["O", 0.9017, 0.6466, 0.6985], ["O", 0.0797, 0.7594, 0.7417], ["Lu", 0.5769, 0.8808, 0.7252], ["O", 0.9418, 0.4824, 0.7608], ["Lu", 0.626, 0.0613, 0.668], ["N", 0.0385, 0.4747, 0.9028], ["Lu", 0.0654, 0.6017, 0.7135], ["O", 0.8299, 0.1614, 0.9592], ["Lu", 0.9414, 0.8099, 0.8689], ["O", 0.614, 0.2493, 0.6721], ["O", 0.7376, 0.0831, 0.7096], ["Lu", 0.4934, 0.2632, 0.8338], ["Lu", 0.7649, 0.6936, 0.7275], ["N", 0.1783, 0.8508, 0.9602], ["Lu", 0.8073, 0.4929, 0.6655], ["O", 0.2081, 0.7512, 0.7976], ["Lu", 0.6854, 0.7379, 0.7981], ["Si", 0.5006, 0.2995, 0.662], ["O", 0.4316, 0.6554, 0.8428], ["Lu", 0.8056, 0.0149, 0.8602], ["O", 0.2265, 0.7136, 0.6763], ["O", 0.6531, 0.4404, 0.7304], ["O", 0.1751, 0.3711, 0.8544], ["O", 0.1787, 0.3082, 0.9595], ["Lu", 0.8228, 0.3231, 0.9359], ["Si", 0.3838, 0.0158, 0.7289], ["O", 0.7952, 0.1533, 0.8972], ["O", 0.715, 0.7388, 0.6861], ["Lu", 0.9959, 0.6927, 0.7837], ["Lu", 0.3886, 0.9121, 0.955], ["N", 0.9793, 0.0265, 0.8828], ["Lu", 0.1942, 0.1923, 0.671], ["O", 0.5955, 0.2559, 0.7937], ["O", 0.3633, 0.5641, 0.9042], ["N", 0.1825, 0.3647, 0.6502], ["O", 0.9725, 0.4757, 0.6463], ["O", 0.4943, 0.6125, 0.6465], ["Lu", 0.2213, 0.5601, 0.8736], ["N", 0.2872, 0.7751, 0.8543], ["O", 0.5177, 0.8821, 0.8119], ["Lu", 0.7591, 0.2976, 0.7343], ["O", 0.3342, 0.1285, 0.9619], ["Lu", 0.8187, 0.9975, 0.9326], ["O", 0.0825, 0.2151, 0.7661], ["N", 0.7716, 0.6092, 0.8817], ["N", 0.0868, 0.8303, 0.9026], ["O", 0.5023, 0.7774, 0.6855], ["Lu", 0.727, 0.5976, 0.9289], ["Lu", 0.4673, 0.2941, 0.9353], ["Si", 0.4537, 0.8177, 0.8442], ["O", 0.5187, 0.4174, 0.8679], ["N", 0.3986, 0.3345, 0.7539], ["Lu", 0.5004, 0.6794, 0.9386], ["O", 0.9661, 0.9799, 0.9587], ["Lu", 0.915, 0.3586, 0.8612], ["O", 0.0086, 0.0345, 0.6483], ["Lu", 0.979, 0.3064, 0.6702], ["Si", 0.607, 0.7493, 0.6647], ["N", 0.6079, 0.4302, 0.6391], ["Si", 0.4804, 0.3157, 0.7243], ["Lu", 0.6637, 0.1106, 0.8], ["O", 0.8395, 0.1772, 0.8294], ["O", 0.6416, 0.8713, 0.9611], ["N", 0.1645, 0.8893, 0.6506], ["Lu", 0.1841, 0.194, 0.8678], ["O", 0.8594, 0.6798, 0.6424], ["N", 0.282, 0.2212, 0.8233], ["Lu", 0.6019, 0.1365, 0.8853], ["O", 0.0497, 0.9186, 0.7765], ["O", 0.4375, 0.989, 0.9136], ["Lu", 0.5929, 0.6461, 0.8706], ["O", 0.2189, 0.5285, 0.7129], ["Si", 0.0812, 0.9102, 0.7411], ["Lu", 0.5999, 0.434, 0.7766], ["O", 0.5754, 0.9134, 0.8674], ["N", 0.3199, 0.6836, 0.9576], ["O", 0.6843, 0.7655, 0.911], ["N", 0.6115, 0.764, 0.7568], ["N", 0.4302, 0.9152, 0.7481], ["O", 0.5179, 0.184, 0.7294], ["N", 0.6614, 0.3583, 0.9106], ["Lu", 0.9249, 0.0932, 0.7342], ["O", 0.434, 0.9317, 0.6433], ["O", 0.0012, 0.4769, 0.9613], ["N", 0.4212, 0.3265, 0.6916]]}, "structure_after_r2scan": {"lattice_angstrom": [[9.567, 5.524, 0.0], [-9.567, 5.524, 0.0], [0.0, 0.0, 46.301]], "sites_fractional": [["Ga", 0.9962, 0.4948, 0.607], ["Ga", 0.1603, 0.8389, 0.609], ["Ga", 1.0, 0.0048, 0.6077], ["Ga", 0.1699, 0.3362, 0.6093], ["Ga", 0.3338, 0.6643, 0.598], ["Ga", 0.3333, 0.1666, 0.6034], ["Ga", 0.5171, 0.4989, 0.6125], ["Ga", 0.6702, 0.8365, 0.6049], ["Ga", 0.4847, 0.9906, 0.6053], ["Ga", 0.6536, 0.3393, 0.6054], ["Ga", 0.8364, 0.6666, 0.6037], ["Ga", 0.8308, 0.1681, 0.6061], ["N", 0.1645, 0.6678, 0.5939], ["N", 0.3272, 0.9963, 0.5911], ["N", 0.1656, 0.1687, 0.5928], ["N", 0.3392, 0.499, 0.5933], ["N", 0.5013, 0.8343, 0.5914], ["N", 0.4907, 0.3328, 0.589], ["N", 0.6671, 0.6675, 0.5929], ["N", 0.8337, 0.0036, 0.5921], ["N", 0.6568, 0.1648, 0.5947], ["N", 0.8318, 0.4954, 0.5913], ["N", 0.9997, 0.8388, 0.5917], ["N", 0.0006, 0.3317, 0.5925], ["Ga", 0.1638, 0.6671, 0.5501], ["Ga", 0.3321, 0.9996, 0.5496], ["Ga", 0.166, 0.167, 0.5507], ["Ga", 0.3345, 0.496, 0.5506], ["Ga", 0.5021, 0.8351, 0.5488], ["Ga", 0.4988, 0.3338, 0.5488], ["Ga", 0.6653, 0.6651, 0.5507], ["Ga", 0.8347, 0.001, 0.5501], ["Ga", 0.6654, 0.1672, 0.5509], ["Ga", 0.8331, 0.4989, 0.5497], ["Ga", 0.0004, 0.8351, 0.5502], ["Ga", 0.0009, 0.3331, 0.5506], ["N", 0.0, 0.5, 0.5361], ["N", 0.1667, 0.8333, 0.5361], ["N", 0.0, 0.0, 0.5361], ["N", 0.1667, 0.3333, 0.5361], ["N", 0.3333, 0.6667, 0.5361], ["N", 0.3333, 0.1667, 0.5361], ["N", 0.5, 0.5, 0.5361], ["N", 0.6667, 0.8333, 0.5361], ["N", 0.5, 0.0, 0.5361], ["N", 0.6667, 0.3333, 0.5361], ["N", 0.8333, 0.6667, 0.5361], ["N", 0.8333, 0.1667, 0.5361], ["Ga", 0.0, 0.5, 0.4938], ["Ga", 0.1667, 0.8333, 0.4938], ["Ga", 0.0, 0.0, 0.4938], ["Ga", 0.1667, 0.3333, 0.4938], ["Ga", 0.3333, 0.6667, 0.4938], ["Ga", 0.3333, 0.1667, 0.4938], ["Ga", 0.5, 0.5, 0.4938], ["Ga", 0.6667, 0.8333, 0.4938], ["Ga", 0.5, 0.0, 0.4938], ["Ga", 0.6667, 0.3333, 0.4938], ["Ga", 0.8333, 0.6667, 0.4938], ["Ga", 0.8333, 0.1667, 0.4938], ["N", 0.1667, 0.6667, 0.48], ["N", 0.3333, 1.0, 0.48], ["N", 0.1667, 0.1667, 0.48], ["N", 0.3333, 0.5, 0.48], ["N", 0.5, 0.8333, 0.48], ["N", 0.5, 0.3333, 0.48], ["N", 0.6667, 0.6667, 0.48], ["N", 0.8333, 1.0, 0.48], ["N", 0.6667, 0.1667, 0.48], ["N", 0.8333, 0.5, 0.48], ["N", 0.0, 0.8333, 0.48], ["N", 1.0, 0.3333, 0.48], ["Ga", 0.1667, 0.6667, 0.4377], ["Ga", 0.3333, 1.0, 0.4377], ["Ga", 0.1667, 0.1667, 0.4377], ["Ga", 0.3333, 0.5, 0.4377], ["Ga", 0.5, 0.8333, 0.4377], ["Ga", 0.5, 0.3333, 0.4377], ["Ga", 0.6667, 0.6667, 0.4377], ["Ga", 0.8333, 1.0, 0.4377], ["Ga", 0.6667, 0.1667, 0.4377], ["Ga", 0.8333, 0.5, 0.4377], ["Ga", 0.0, 0.8333, 0.4377], ["Ga", 1.0, 0.3333, 0.4377], ["N", 0.0, 0.5, 0.4239], ["N", 0.1667, 0.8333, 0.4239], ["N", 0.0, 0.0, 0.4239], ["N", 0.1667, 0.3333, 0.4239], ["N", 0.3333, 0.6667, 0.4239], ["N", 0.3333, 0.1667, 0.4239], ["N", 0.5, 0.5, 0.4239], ["N", 0.6667, 0.8333, 0.4239], ["N", 0.5, 0.0, 0.4239], ["N", 0.6667, 0.3333, 0.4239], ["N", 0.8333, 0.6667, 0.4239], ["N", 0.8333, 0.1667, 0.4239], ["Ga", 0.0, 0.5, 0.3816], ["Ga", 0.1667, 0.8333, 0.3816], ["Ga", 0.0, 0.0, 0.3816], ["Ga", 0.1667, 0.3333, 0.3816], ["Ga", 0.3333, 0.6667, 0.3816], ["Ga", 0.3333, 0.1667, 0.3816], ["Ga", 0.5, 0.5, 0.3816], ["Ga", 0.6667, 0.8333, 0.3816], ["Ga", 0.5, 0.0, 0.3816], ["Ga", 0.6667, 0.3333, 0.3816], ["Ga", 0.8333, 0.6667, 0.3816], ["Ga", 0.8333, 0.1667, 0.3816], ["N", 0.1667, 0.6667, 0.3678], ["N", 0.3333, 1.0, 0.3678], ["N", 0.1667, 0.1667, 0.3678], ["N", 0.3333, 0.5, 0.3678], ["N", 0.5, 0.8333, 0.3678], ["N", 0.5, 0.3333, 0.3678], ["N", 0.6667, 0.6667, 0.3678], ["N", 0.8333, 1.0, 0.3678], ["N", 0.6667, 0.1667, 0.3678], ["N", 0.8333, 0.5, 0.3678], ["N", 0.0, 0.8333, 0.3678], ["N", 1.0, 0.3333, 0.3678], ["H", 0.3333, 1.0, 0.3458], ["H", 0.1667, 0.1667, 0.3458], ["H", 0.3333, 0.5, 0.3458], ["H", 0.5, 0.8333, 0.3458], ["H", 0.6667, 0.6667, 0.3458], ["H", 0.6667, 0.1667, 0.3458], ["H", 0.8333, 0.5, 0.3458], ["H", 0.0, 0.8333, 0.3458], ["H", 1.0, 0.3333, 0.3458], ["Ga", 0.9984, 0.4959, 0.0015], ["Ga", 0.1608, 0.8306, 0.0005], ["Ga", 0.9944, 0.9963, 0.9994], ["Ga", 0.1703, 0.3272, 0.9983], ["Ga", 0.327, 0.6672, 0.9975], ["Ga", 0.3346, 0.1642, 0.0008], ["Ga", 0.5048, 0.5042, 0.9944], ["Ga", 0.6678, 0.8379, 0.9987], ["Ga", 0.5084, 0.0032, 0.0133], ["Ga", 0.6624, 0.3294, 0.9999], ["Ga", 0.8368, 0.6644, 0.9982], ["Ga", 0.8384, 0.1681, 0.9993], ["N", 0.1633, 0.6652, 0.0146], ["N", 0.3365, 0.9984, 0.0153], ["N", 0.1655, 0.1598, 0.0136], ["N", 0.3367, 0.5023, 0.0116], ["N", 0.4986, 0.8296, 0.0146], ["N", 0.4985, 0.3362, 0.0131], ["N", 0.6702, 0.6697, 0.0115], ["N", 0.832, 0.0005, 0.014], ["N", 0.675, 0.1707, 0.0157], ["N", 0.8302, 0.4964, 0.0138], ["N", 0.9961, 0.832, 0.0142], ["N", 0.0046, 0.3311, 0.0139], ["Ga", 0.1666, 0.6662, 0.056], ["Ga", 0.3302, 0.9997, 0.0576], ["Ga", 0.1657, 0.166, 0.0556], ["Ga", 0.3343, 0.4998, 0.0542], ["Ga", 0.4995, 0.8281, 0.0572], ["Ga", 0.4999, 0.3352, 0.0552], ["Ga", 0.667, 0.666, 0.0544], ["Ga", 0.8333, 0.0001, 0.0558], ["Ga", 0.6722, 0.1717, 0.0578], ["Ga", 0.8334, 0.5006, 0.0557], ["Ga", 0.9984, 0.8329, 0.0559], ["Ga", 0.0016, 0.3332, 0.0557], ["N", 0.0, 0.5, 0.0699], ["N", 0.1667, 0.8333, 0.0699], ["N", 0.0, 0.0, 0.0699], ["N", 0.1667, 0.3333, 0.0699], ["N", 0.3333, 0.6667, 0.0699], ["N", 0.3333, 0.1667, 0.0699], ["N", 0.5, 0.5, 0.0699], ["N", 0.6667, 0.8333, 0.0699], ["N", 0.5, 0.0, 0.0699], ["N", 0.6667, 0.3333, 0.0699], ["N", 0.8333, 0.6667, 0.0699], ["N", 0.8333, 0.1667, 0.0699], ["Ga", 0.0, 0.5, 0.1122], ["Ga", 0.1667, 0.8333, 0.1122], ["Ga", 0.0, 0.0, 0.1122], ["Ga", 0.1667, 0.3333, 0.1122], ["Ga", 0.3333, 0.6667, 0.1122], ["Ga", 0.3333, 0.1667, 0.1122], ["Ga", 0.5, 0.5, 0.1122], ["Ga", 0.6667, 0.8333, 0.1122], ["Ga", 0.5, 0.0, 0.1122], ["Ga", 0.6667, 0.3333, 0.1122], ["Ga", 0.8333, 0.6667, 0.1122], ["Ga", 0.8333, 0.1667, 0.1122], ["N", 0.1667, 0.6667, 0.126], ["N", 0.3333, 1.0, 0.126], ["N", 0.1667, 0.1667, 0.126], ["N", 0.3333, 0.5, 0.126], ["N", 0.5, 0.8333, 0.126], ["N", 0.5, 0.3333, 0.126], ["N", 0.6667, 0.6667, 0.126], ["N", 0.8333, 1.0, 0.126], ["N", 0.6667, 0.1667, 0.126], ["N", 0.8333, 0.5, 0.126], ["N", 0.0, 0.8333, 0.126], ["N", 1.0, 0.3333, 0.126], ["Ga", 0.1667, 0.6667, 0.1683], ["Ga", 0.3333, 1.0, 0.1683], ["Ga", 0.1667, 0.1667, 0.1683], ["Ga", 0.3333, 0.5, 0.1683], ["Ga", 0.5, 0.8333, 0.1683], ["Ga", 0.5, 0.3333, 0.1683], ["Ga", 0.6667, 0.6667, 0.1683], ["Ga", 0.8333, 1.0, 0.1683], ["Ga", 0.6667, 0.1667, 0.1683], ["Ga", 0.8333, 0.5, 0.1683], ["Ga", 0.0, 0.8333, 0.1683], ["Ga", 1.0, 0.3333, 0.1683], ["N", 0.0, 0.5, 0.1821], ["N", 0.1667, 0.8333, 0.1821], ["N", 0.0, 0.0, 0.1821], ["N", 0.1667, 0.3333, 0.1821], ["N", 0.3333, 0.6667, 0.1821], ["N", 0.3333, 0.1667, 0.1821], ["N", 0.5, 0.5, 0.1821], ["N", 0.6667, 0.8333, 0.1821], ["N", 0.5, 0.0, 0.1821], ["N", 0.6667, 0.3333, 0.1821], ["N", 0.8333, 0.6667, 0.1821], ["N", 0.8333, 0.1667, 0.1821], ["Ga", 0.0, 0.5, 0.2244], ["Ga", 0.1667, 0.8333, 0.2244], ["Ga", 0.0, 0.0, 0.2244], ["Ga", 0.1667, 0.3333, 0.2244], ["Ga", 0.3333, 0.6667, 0.2244], ["Ga", 0.3333, 0.1667, 0.2244], ["Ga", 0.5, 0.5, 0.2244], ["Ga", 0.6667, 0.8333, 0.2244], ["Ga", 0.5, 0.0, 0.2244], ["Ga", 0.6667, 0.3333, 0.2244], ["Ga", 0.8333, 0.6667, 0.2244], ["Ga", 0.8333, 0.1667, 0.2244], ["N", 0.1667, 0.6667, 0.2382], ["N", 0.3333, 1.0, 0.2382], ["N", 0.1667, 0.1667, 0.2382], ["N", 0.3333, 0.5, 0.2382], ["N", 0.5, 0.8333, 0.2382], ["N", 0.5, 0.3333, 0.2382], ["N", 0.6667, 0.6667, 0.2382], ["N", 0.8333, 1.0, 0.2382], ["N", 0.6667, 0.1667, 0.2382], ["N", 0.8333, 0.5, 0.2382], ["N", 0.0, 0.8333, 0.2382], ["N", 1.0, 0.3333, 0.2382], ["H", 0.3333, 1.0, 0.2602], ["H", 0.1667, 0.1667, 0.2602], ["H", 0.3333, 0.5, 0.2602], ["H", 0.5, 0.8333, 0.2602], ["H", 0.6667, 0.6667, 0.2602], ["H", 0.6667, 0.1667, 0.2602], ["H", 0.8333, 0.5, 0.2602], ["H", 0.0, 0.8333, 0.2602], ["H", 1.0, 0.3333, 0.2602], ["N", 0.9811, 0.8931, 0.7178], ["Lu", 0.3041, 0.5658, 0.6702], ["N", 0.0251, 0.5781, 0.8331], ["O", 0.8673, 0.6547, 0.9585], ["O", 0.064, 0.2008, 0.7054], ["O", 0.8879, 0.3781, 0.7019], ["O", 0.553, 0.5537, 0.8128], ["O", 0.6783, 0.8693, 0.6452], ["N", 0.2454, 0.0101, 0.7478], ["O", 0.3568, 0.1721, 0.6434], ["O", 0.7656, 0.1664, 0.7742], ["N", 0.2254, 0.5022, 0.7804], ["O", 0.4445, 0.0914, 0.8503], ["Lu", 0.1452, 0.0235, 0.9359], ["Si", 0.1445, 0.7516, 0.8336], ["Lu", 0.1721, 0.4765, 0.9391], ["O", 0.2964, 0.1751, 0.901], ["O", 0.3528, 0.9698, 0.6952], ["Lu", 0.3348, 0.7474, 0.7809], ["O", 0.8168, 0.1617, 0.6461], ["N", 0.5332, 0.5193, 0.9528], ["Lu", 0.0503, 0.6845, 0.9348], ["O", 0.0973, 0.8652, 0.8434], ["O", 0.641, 0.2887, 0.9618], ["Lu", 0.3204, 0.4669, 0.8179], ["Lu", 0.2175, 0.3743, 0.7412], ["Lu", 0.9672, 0.8273, 0.6697], ["Si", 0.6811, 0.4422, 0.8759], ["Si", 0.2904, 0.8688, 0.6664], ["N", 0.6987, 0.3307, 0.8528], ["O", 0.7944, 0.6188, 0.7765], ["Lu", 0.2687, 0.9659, 0.8791], ["Lu", 0.212, 0.1329, 0.7822], ["O", 0.7793, 0.8497, 0.8393], ["Lu", 0.9813, 0.3073, 0.7901], ["O", 0.9119, 0.6314, 0.6967], ["O", 0.0585, 0.7265, 0.7469], ["Lu", 0.5816, 0.8628, 0.7279], ["O", 0.9322, 0.4324, 0.7606], ["Lu", 0.6349, 0.0448, 0.6689], ["N", 0.032, 0.4875, 0.9035], ["Lu", 0.062, 0.5857, 0.7141], ["O", 0.8341, 0.1706, 0.9596], ["Lu", 0.9409, 0.8373, 0.8731], ["O", 0.6096, 0.2256, 0.6722], ["O", 0.732, 0.0645, 0.7119], ["Lu", 0.4721, 0.2777, 0.8357], ["Lu", 0.7864, 0.6793, 0.7266], ["N", 0.1757, 0.8609, 0.9611], ["Lu", 0.8055, 0.4726, 0.6656], ["O", 0.1856, 0.7845, 0.7992], ["Lu", 0.7865, 0.7926, 0.7932], ["Si", 0.498, 0.2784, 0.6625], ["O", 0.4316, 0.6788, 0.8449], ["Lu", 0.8138, 0.0413, 0.8612], ["O", 0.2311, 0.7085, 0.6783], ["O", 0.6434, 0.4243, 0.7319], ["O", 0.155, 0.4011, 0.8516], ["O", 0.1776, 0.3119, 0.9592], ["Lu", 0.8236, 0.3303, 0.9348], ["Si", 0.3721, 0.9953, 0.731], ["O", 0.7815, 0.1549, 0.9003], ["O", 0.7203, 0.7199, 0.6861], ["Lu", 0.9746, 0.6055, 0.7861], ["Lu", 0.3847, 0.9281, 0.9541], ["N", 0.9812, 0.056, 0.8874], ["Lu", 0.1931, 0.1803, 0.6711], ["O", 0.5637, 0.2647, 0.7957], ["O", 0.3339, 0.546, 0.9056], ["N", 0.1831, 0.3525, 0.65], ["O", 0.976, 0.4644, 0.6464], ["O", 0.496, 0.5995, 0.6469], ["Lu", 0.2203, 0.5858, 0.8752], ["N", 0.2892, 0.7982, 0.8553], ["O", 0.4934, 0.8981, 0.8105], ["Lu", 0.7429, 0.2661, 0.7356], ["O", 0.3431, 0.1369, 0.9618], ["Lu", 0.825, 0.0116, 0.932], ["O", 0.059, 0.1936, 0.7662], ["N", 0.7839, 0.617, 0.8772], ["N", 0.0824, 0.8498, 0.9056], ["O", 0.5059, 0.7572, 0.6879], ["Lu", 0.7278, 0.6106, 0.9254], ["Lu", 0.4716, 0.3058, 0.9348], ["Si", 0.4513, 0.8391, 0.8437], ["O", 0.5221, 0.4316, 0.8692], ["N", 0.3803, 0.3235, 0.753], ["Lu", 0.4976, 0.6838, 0.9347], ["O", 0.9674, 0.9897, 0.9596], ["Lu", 0.9218, 0.3977, 0.8601], ["O", 0.0103, 0.0202, 0.6477], ["Lu", 0.9846, 0.2973, 0.6731], ["Si", 0.6094, 0.7324, 0.666], ["N", 0.6053, 0.4129, 0.6399], ["Si", 0.4725, 0.3, 0.7255], ["Lu", 0.641, 0.1353, 0.8115], ["O", 0.8599, 0.2071, 0.8307], ["O", 0.6519, 0.8652, 0.9596], ["N", 0.1635, 0.8723, 0.6484], ["Lu", 0.179, 0.2324, 0.8715], ["O", 0.856, 0.6604, 0.642], ["N", 0.2631, 0.2412, 0.8252], ["Lu", 0.5948, 0.1451, 0.8857], ["O", 0.0069, 0.9176, 0.7758], ["O", 0.4237, 0.9995, 0.9123], ["Lu", 0.613, 0.6576, 0.8599], ["O", 0.1919, 0.4885, 0.7079], ["Si", 0.0774, 0.8859, 0.7455], ["Lu", 0.5811, 0.4448, 0.7777], ["O", 0.5854, 0.9538, 0.8625], ["N", 0.3243, 0.6956, 0.9568], ["O", 0.6771, 0.7684, 0.9045], ["N", 0.7158, 0.817, 0.7521], ["N", 0.4128, 0.8794, 0.7451], ["O", 0.5051, 0.1643, 0.7315], ["N", 0.6658, 0.3725, 0.9096], ["Lu", 0.917, 0.0377, 0.7338], ["O", 0.4368, 0.9259, 0.6456], ["O", 0.9978, 0.4849, 0.9618], ["N", 0.4171, 0.3019, 0.6919]]}, "definitions": "The barrier for holes is the channel's valence edge less the insulator's, and that for electrons is the insulator's conduction edge less the channel's. By our own rule, the glass's valence edge passes over one filled level for every 20 anions, which in oxides usually puts it 0.2 to 0.7 eV under the highest, and with nitrogen can put it further. Its conduction edge passes over up to as many empty levels that are spread over fewer than ten atoms.", "run_times": ["r²SCAN and HSE06 on the channel's crystal (4 atoms): 11 s on 16 vCPUs (Intel Xeon).", "melt, quench and vibrations of the glass with PET-MAD, 6 runs (105 atoms): 986 to 1,504 s each on 4 vCPUs (Intel Xeon).", "r²SCAN relaxation of the glass in the DFT code, 6 runs (105 atoms): 162 to 919 s each on 16 vCPUs (AMD EPYC, Intel Xeon).", "levels of the glass in the DFT code, once with HSE06 and twice with dielectric-dependent PBE0, 6 runs (105 atoms): 546 to 1,003 s each on 16 vCPUs (AMD EPYC, Intel Xeon).", "melt and quench of the insulator on the channel with PET-MAD, 10 runs (288 atoms): 744 to 1,482 s each on 16 vCPUs (AMD EPYC, Intel Xeon).", "r²SCAN relaxation of the stack in the DFT code, 10 runs (378 atoms): 532 to 1,334 s each on 16 vCPUs (AMD EPYC, Intel Xeon)."]}